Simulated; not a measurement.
{"material": "amorphous Si₀.₇Zr₀.₃O₂ on monolayer MoS₂", "family": "amorphous insulators on monolayer channels", "design": {"channel": "MoS2", "host": "Si", "guest": "Zr", "share": 0.3, "nitrogen": 0}, "what": "one cell of amorphous Si₀.₇Zr₀.₃O₂", "formula": "Zr11O74Si26", "method": "Quenched from the melt with the learned potential PET-MAD, which also gave the vibrations, and relaxed with its cell in r²SCAN (our DFT code). The gap with vibrations is from one snapshot, so its difference from the gap at rest is noisy. A gap is at Γ. It passes over one filled level for every 20 anions, and up to as many empty ones that are spread over fewer than ten atoms. The optical permittivity is from r²SCAN in VASP.", "check_against_measurements": {"summary": "This method failed its check, against 20 barriers for holes by photoemission on MoS₂ and WS₂ of one or more layers. A change of insulator was 1.31 eV off (root mean square), where 0.5 was allowed and predicting no change gives 1.28. The values were 1.0 eV off, and the worst, one each of TiO₂ and ZnO, 2.5 eV. Three changes of channel on silica were 0.95 eV off, against 0.57. Six conduction edges by internal photoemission were from 0.4 eV too low to 1.4 eV too high. These figures are from before hydrogen was tethered to the anions in the melt. The channel's gap, which the barrier for electrons subtracts, is unchecked, as are the density, the permittivity and the bonds.", "properties": {}}, "caveats": ["By our own rule, a cell is partly crystallised if its cations' strongest Bragg peak is over half a perfect crystal's. Glassy ones have 0.15 to 0.4 of it, and some lie between.", "The hybrid's gaps of these glasses can miss those of real films by about 2 eV either way. Silica's is 9.9 eV against a measured 8.9 (Afanas'ev and Stesmans, 2000)."], "quench_ps": 13.8, "partly_crystallised": false, "density_g_cm3": 2.849, "optical_permittivity_zz": 2.557, "gap_ev": {"r2scan": 4.994, "hse06": 6.134, "dielectric_dependent_pbe0": 8.334, "dielectric_dependent_pbe0_with_vibrations": 8.364}, "cations": {"Si": {"anions_around": 4.0, "median_bond_angstrom": 1.618}, "Zr": {"anions_around": 5.545, "median_bond_angstrom": 2.055}}, "largest_force_left_ev_angstrom": 0.017, "structure_from_learned_potential": {"lattice_angstrom": [[11.895, 0.0, 0.0], [0.0, 11.895, 0.0], [0.0, 0.0, 11.895]], "sites_fractional": [["Si", 0.8875, 0.6906, 0.8462], ["O", 0.9285, 0.5653, 0.3465], ["O", 0.8289, 0.2595, 0.562], ["Zr", 0.3909, 0.5565, 0.8036], ["Zr", 0.2543, 0.5598, 0.0951], ["Zr", 0.0437, 0.7323, 0.5543], ["Zr", 0.4885, 0.4915, 0.3792], ["O", 0.5852, 0.8445, 0.9506], ["O", 0.7359, 0.4763, 0.2721], ["O", 0.0124, 0.2631, 0.06], ["O", 0.242, 0.8063, 0.2762], ["O", 0.1691, 0.7053, 0.0471], ["Si", 0.8014, 0.7549, 0.6161], ["O", 0.5525, 0.9638, 0.7017], ["Si", 0.1993, 0.9387, 0.704], ["O", 0.9206, 0.3612, 0.3235], ["O", 0.9682, 0.7181, 0.148], ["O", 0.8618, 0.0842, 0.0562], ["O", 0.7296, 0.9702, 0.8431], ["O", 0.6764, 0.4722, 0.8773], ["Zr", 0.2256, 0.5308, 0.541], ["O", 0.129, 0.3966, 0.4482], ["O", 0.4996, 0.3276, 0.4546], ["O", 0.0805, 0.2538, 0.6149], ["O", 0.1777, 0.9153, 0.8341], ["O", 0.5274, 0.335, 0.2507], ["Si", 0.0447, 0.7632, 0.0456], ["O", 0.0823, 0.8942, 0.0498], ["Si", 0.4431, 0.0069, 0.6306], ["O", 0.6306, 0.3339, 0.6282], ["Zr", 0.8947, 0.7631, 0.2895], ["O", 0.6362, 0.9247, 0.386], ["O", 0.7276, 0.0909, 0.656], ["O", 0.9918, 0.1545, 0.801], ["Si", 0.6868, 0.9749, 0.7129], ["Si", 0.366, 0.7957, 0.2231], ["O", 0.68, 0.5713, 0.0804], ["Si", 0.8032, 0.4459, 0.8353], ["Si", 0.8362, 0.4613, 0.3622], ["O", 0.358, 0.4292, 0.154], ["O", 0.5023, 0.6551, 0.7149], ["O", 0.2124, 0.6951, 0.4737], ["O", 0.3331, 0.9458, 0.6795], ["Si", 0.2342, 0.1914, 0.3041], ["O", 0.7786, 0.0832, 0.4367], ["O", 0.7723, 0.7542, 0.8808], ["Si", 0.1702, 0.7161, 0.3459], ["Si", 0.7562, 0.3698, 0.5941], ["O", 0.0488, 0.7717, 0.3766], ["O", 0.5536, 0.5915, 0.263], ["O", 0.9877, 0.7365, 0.9229], ["Si", 0.0387, 0.1367, 0.674], ["Si", 0.68, 0.5882, 0.2165], ["O", 0.3817, 0.8732, 0.1123], ["Si", 0.6796, 0.0486, 0.3496], ["O", 0.2467, 0.105, 0.1991], ["O", 0.812, 0.4314, 0.7013], ["Si", 0.1267, 0.3115, 0.1071], ["O", 0.3635, 0.2175, 0.3319], ["O", 0.2778, 0.5738, 0.6866], ["O", 0.509, 0.5914, 0.949], ["O", 0.1138, 0.447, 0.1245], ["Zr", 0.2382, 0.8919, 0.983], ["Si", 0.569, 0.6588, 0.5991], ["O", 0.8844, 0.9203, 0.2352], ["O", 0.8739, 0.7618, 0.5008], ["O", 0.3488, 0.7731, 0.9073], ["O", 0.4242, 0.214, 0.0993], ["O", 0.1801, 0.1799, 0.4287], ["Si", 0.4942, 0.243, 0.3487], ["Si", 0.6061, 0.5036, 0.9875], ["O", 0.1308, 0.846, 0.6332], ["O", 0.2914, 0.5312, 0.9433], ["O", 0.9038, 0.723, 0.7091], ["O", 0.8789, 0.5564, 0.8634], ["O", 0.2867, 0.3389, 0.5727], ["Si", 0.8188, 0.1255, 0.56], ["O", 0.3356, 0.5192, 0.407], ["Si", 0.7159, 0.8669, 0.9335], ["Si", 0.1721, 0.2846, 0.5202], ["O", 0.7755, 0.4497, 0.4835], ["Si", 0.3039, 0.1503, 0.078], ["O", 0.7458, 0.6995, 0.2533], ["Si", 0.813, 0.99, 0.1416], ["O", 0.4542, 0.8223, 0.3219], ["O", 0.1502, 0.2874, 0.245], ["O", 0.4352, 0.4036, 0.7593], ["O", 0.5493, 0.3905, 0.0385], ["Zr", 0.4644, 0.3073, 0.6296], ["O", 0.2263, 0.2568, 0.0359], ["O", 0.7484, 0.8753, 0.645], ["Zr", 0.9188, 0.1948, 0.9454], ["O", 0.7051, 0.6613, 0.6212], ["O", 0.9419, 0.0782, 0.5951], ["O", 0.3003, 0.0499, 0.9921], ["O", 0.5752, 0.1376, 0.3589], ["O", 0.1499, 0.0611, 0.671], ["O", 0.7169, 0.0514, 0.2193], ["O", 0.1573, 0.5982, 0.2781], ["Si", 0.4587, 0.3442, 0.1279], ["O", 0.5422, 0.5479, 0.5243], ["O", 0.3791, 0.6735, 0.1576], ["Si", 0.5203, 0.8682, 0.4322], ["O", 0.7666, 0.8942, 0.0554], ["O", 0.4402, 0.1431, 0.6385], ["O", 0.4537, 0.9668, 0.4991], ["Zr", 0.4667, 0.7494, 0.0078], ["O", 0.0658, 0.5753, 0.5788], ["O", 0.8408, 0.332, 0.8996], ["Zr", 0.0607, 0.4526, 0.3024], ["O", 0.5434, 0.7666, 0.5176]]}, "structure_after_r2scan": {"lattice_angstrom": [[12.183, -0.1, 0.133], [-0.1, 12.051, 0.095], [0.133, 0.095, 11.586]], "sites_fractional": [["Si", 0.8832, 0.6952, 0.8531], ["O", 0.9324, 0.56, 0.352], ["O", 0.8201, 0.2547, 0.579], ["Zr", 0.4058, 0.5425, 0.7993], ["Zr", 0.2528, 0.5615, 0.1081], ["Zr", 0.038, 0.7239, 0.5641], ["Zr", 0.4816, 0.4921, 0.3684], ["O", 0.58, 0.8178, 0.988], ["O", 0.7442, 0.4803, 0.2632], ["O", 0.0267, 0.2531, 0.0589], ["O", 0.2422, 0.807, 0.2891], ["O", 0.1478, 0.6645, 0.0422], ["Si", 0.7966, 0.7572, 0.6162], ["O", 0.5396, 0.9514, 0.6989], ["Si", 0.1881, 0.9392, 0.6993], ["O", 0.9218, 0.3614, 0.3167], ["O", 0.968, 0.7253, 0.1514], ["O", 0.869, 0.0803, 0.0537], ["O", 0.6995, 0.9519, 0.8514], ["O", 0.689, 0.4636, 0.8803], ["Zr", 0.2204, 0.5253, 0.555], ["O", 0.1335, 0.3939, 0.4523], ["O", 0.4919, 0.3305, 0.4546], ["O", 0.0751, 0.2467, 0.6109], ["O", 0.1661, 0.9411, 0.8351], ["O", 0.5325, 0.3394, 0.2472], ["Si", 0.0508, 0.7543, 0.0436], ["O", 0.113, 0.873, 0.0568], ["Si", 0.4354, 0.9997, 0.628], ["O", 0.6252, 0.3332, 0.6296], ["Zr", 0.8941, 0.7667, 0.2957], ["O", 0.632, 0.9331, 0.3816], ["O", 0.7157, 0.0818, 0.6654], ["O", 0.9936, 0.1444, 0.8005], ["Si", 0.6706, 0.9636, 0.7165], ["Si", 0.3603, 0.8028, 0.2246], ["O", 0.6923, 0.5818, 0.0725], ["Si", 0.8135, 0.4482, 0.8352], ["Si", 0.8376, 0.4591, 0.357], ["O", 0.3607, 0.4344, 0.1714], ["O", 0.4949, 0.6379, 0.6895], ["O", 0.2042, 0.688, 0.4852], ["O", 0.32, 0.9476, 0.6737], ["Si", 0.2423, 0.1935, 0.3003], ["O", 0.7692, 0.0897, 0.441], ["O", 0.7687, 0.7499, 0.8933], ["Si", 0.1687, 0.7124, 0.3536], ["Si", 0.751, 0.3666, 0.5973], ["O", 0.0481, 0.7628, 0.381], ["O", 0.5579, 0.5883, 0.2491], ["O", 0.9841, 0.747, 0.9219], ["Si", 0.0308, 0.1284, 0.6662], ["Si", 0.6862, 0.5916, 0.2125], ["O", 0.3705, 0.8754, 0.1077], ["Si", 0.6768, 0.0568, 0.3494], ["O", 0.2551, 0.1158, 0.1867], ["O", 0.8106, 0.4352, 0.6976], ["Si", 0.1327, 0.3117, 0.1068], ["O", 0.3697, 0.2167, 0.3256], ["O", 0.2741, 0.5504, 0.7063], ["O", 0.5359, 0.6067, 0.9195], ["O", 0.1154, 0.444, 0.126], ["Zr", 0.2519, 0.9194, 0.9734], ["Si", 0.5754, 0.6542, 0.5798], ["O", 0.8806, 0.9236, 0.2416], ["O", 0.8733, 0.763, 0.5], ["O", 0.3459, 0.8045, 0.8957], ["O", 0.4297, 0.234, 0.0871], ["O", 0.1891, 0.1784, 0.4288], ["Si", 0.4959, 0.2466, 0.3472], ["Si", 0.617, 0.5199, 0.9792], ["O", 0.1261, 0.8333, 0.6454], ["O", 0.3371, 0.5748, 0.9621], ["O", 0.8951, 0.7281, 0.7112], ["O", 0.8822, 0.5613, 0.8642], ["O", 0.2843, 0.3293, 0.5807], ["Si", 0.8072, 0.1234, 0.5689], ["O", 0.3399, 0.5272, 0.427], ["Si", 0.7022, 0.8532, 0.9498], ["Si", 0.1746, 0.2797, 0.5222], ["O", 0.7738, 0.4376, 0.4783], ["Si", 0.3134, 0.1703, 0.0653], ["O", 0.7498, 0.6983, 0.2611], ["Si", 0.8125, 0.9909, 0.1442], ["O", 0.4551, 0.8272, 0.3145], ["O", 0.1572, 0.2868, 0.2462], ["O", 0.4361, 0.3877, 0.7679], ["O", 0.5428, 0.4188, 0.036], ["Zr", 0.4626, 0.2969, 0.6317], ["O", 0.2359, 0.2757, 0.0288], ["O", 0.7393, 0.8725, 0.6447], ["Zr", 0.9258, 0.1962, 0.9451], ["O", 0.7036, 0.6617, 0.6187], ["O", 0.9277, 0.0757, 0.5964], ["O", 0.3159, 0.0756, 0.9737], ["O", 0.576, 0.145, 0.3586], ["O", 0.1342, 0.0499, 0.6452], ["O", 0.721, 0.0608, 0.2177], ["O", 0.1621, 0.5962, 0.2825], ["Si", 0.4611, 0.3593, 0.1275], ["O", 0.5644, 0.5493, 0.4964], ["O", 0.369, 0.6786, 0.1659], ["Si", 0.5201, 0.8699, 0.4257], ["O", 0.7618, 0.8963, 0.0627], ["O", 0.4409, 0.1344, 0.6354], ["O", 0.4482, 0.9603, 0.4945], ["Zr", 0.442, 0.7331, 0.9987], ["O", 0.0629, 0.5698, 0.5951], ["O", 0.8602, 0.3377, 0.8976], ["Zr", 0.0598, 0.4502, 0.3069], ["O", 0.549, 0.7666, 0.5071]]}, "run_times": ["r²SCAN and HSE06 on the channel in our DFT code, 2 runs (3 to 12 atoms): 8 to 30 s each on 16 vCPUs (AMD EPYC, Intel Xeon).", "melt, quench and vibrations of the glass with PET-MAD, 6 runs (111 atoms): 1,100 to 2,789 s each on 4 vCPUs (AMD EPYC, Intel Xeon).", "r²SCAN relaxation of the glass in our DFT code, 6 runs (111 atoms): 137 to 367 s each on 16 vCPUs (AMD EPYC, Intel Xeon).", "levels of the glass in our DFT code, once with HSE06 and twice with dielectric-dependent PBE0, 6 runs (111 atoms): 236 to 490 s each on 16 vCPUs (AMD EPYC, Intel Xeon).", "melt and quench of the film with PET-MAD, 16 runs (132 atoms): 725 to 1,643 s each on 4 vCPUs (AMD EPYC, Intel Xeon).", "relaxation of the sheet on the film with PET-MAD and D3, 16 runs (168 atoms): 582 to 965 s each on 4 vCPUs (AMD EPYC).", "r²SCAN+rVV10 relaxation of the stack in our DFT code, 16 runs (168 atoms): 53 to 144 s each on 16 vCPUs (AMD EPYC, Intel Xeon)."]}